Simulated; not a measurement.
{"formula": "HoNiAl", "space_group": "P-62m", "property": "Bader charges", "method": {"name": "r²SCAN, with Bader's analysis of the density", "program": "our DFT code", "known_error": "In our tests on ten compounds of lanthanides with 4f in the core, our DFT code's charge on the lanthanide was 0.03 to 0.08 e higher than VASP's, and no other element's differed by more."}, "notes": ["Sites are numbered by element in the order of the structure's list, and are given only where an element's atoms differ by 0.05 e or more.", "A Bader charge is not an oxidation state: in a salt it's usually smaller, and in an alloy it also counts how the atoms share the space.", "Our own script averages the atoms' charges, and gives any maximum of the density on a bond between two like atoms of a non-metal or metalloid to those atoms.", "Electrons between the atoms, as in an electride, count as an atom's unless the density has a maximum there.", "The remaining notes are on the crystal's structure and ground state.", "A real form can lie above another if it is made at high pressure or temperature. DFT can also misrank two forms, as r²SCAN puts rutile above anatase, and hcp Co above bcc.", "Ho is calculated as trivalent, with its 4f electrons held in the core, so their moment and levels are left out. Its PAW file is pslibrary's, regenerated with an added f projector that was set by agreement with VASP."], "caution": "The crystal's structure or ground state is in some doubt; see the notes after the results.", "values": {"mean_charges_e": {"Ho": 1.42, "Ni": -2.01, "Al": 0.59}, "charges_of_unlike_sites_e": {"Ni1": -2.75, "Ni2": -1.64}, "mean_basin_volumes_Å3": {"Ho": 16.2, "Ni": 22.6, "Al": 14.1}}, "structure": {"cell": {"a": 6.956, "c": 3.787}, "sites": [["Ho", "3f", 0.4181, 0, 0], ["Ni", "1a", 0, 0, 0], ["Ni", "2d", "1/3", "2/3", 0.5], ["Al", "3g", 0.7645, 0, 0.5]], "relaxed_in": "r²SCAN", "starting_structure": "a calculated one from the Materials Project"}, "ground_state": {"method": "r²SCAN", "program": "our DFT code", "energy_above_hull_meV_per_atom": 7, "magnetic_order_without_4f_moments": "none"}, "notes_on_the_results": {"notes": ["The remaining notes are on the crystal's structure and ground state.", "The crystal lies 7 meV per atom above another structure of this formula, one built by analogy with a form of HoNiGa, in space group Pnma."]}, "run_times": {"this_property": ["Our DFT code, r²SCAN single point with Bader charges (9 atoms, 637 k-points): 38 s on 4 vCPUs (AMD EPYC)."]}}